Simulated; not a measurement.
{"formula": "Na14Zn2S9", "space_group": "P-3", "property": "Bader charges", "method": {"name": "r²SCAN, with Bader's analysis of the density", "program": "our DFT code", "known_error": "In our tests on over 100 crystals, our DFT code's and VASP's mean charges of an element differed by 0.01 e in the median, and by about 0.3 e at most, in perchlorates, where our DFT code's match a calculation with all the electrons."}, "notes": ["Sites are numbered by element in the order of the structure's list, and are given only where an element's atoms differ by 0.05 e or more.", "A Bader charge is not an oxidation state: in a salt it's usually smaller, and in an alloy it also counts how the atoms share the space.", "Our own script averages the atoms' charges, and gives any maximum of the density on a bond between two like atoms of a non-metal or metalloid to those atoms.", "The remaining notes are on the crystal's structure and ground state.", "The gap in r²SCAN is typically 20 to 30% too narrow, by our tests."], "structure": {"cell": {"a": 7.793, "c": 10.959}, "sites": [["Na", "2c", 0, 0, 0.2509], ["Na", "6g", 0.0278, 0.3547, 0.0909], ["Na", "6g", 0.0612, 0.6854, 0.4066], ["Zn", "2d", "1/3", "2/3", 0.7398], ["S", "1a", 0, 0, 0], ["S", "2d", "1/3", "2/3", 0.959], ["S", "6g", 0.0588, 0.6959, 0.6639]], "relaxed_in": "r²SCAN", "starting_structure": "a calculated one from the Alexandria database"}, "values": {"mean_charges_e": {"Na": 0.84, "Zn": 0.91, "S": -1.5}, "charges_of_unlike_sites_e": {"S1": -1.65, "S2": -1.48, "S3": -1.49}, "mean_basin_volumes_Å3": {"Na": 10.3, "Zn": 14.4, "S": 44.1}}, "ground_state": {"method": "r²SCAN", "program": "our DFT code", "energy_above_hull_meV_per_atom": 20, "magnetic_order": "none"}, "run_times": {"this_property": ["Our DFT code, r²SCAN single point with Bader charges (25 atoms, 81 k-points): 19 s on 16 vCPUs (Intel Xeon)."]}}